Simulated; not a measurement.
{"formula": "CaZrS3", "space_group": "Pnma", "property": "Seebeck coefficient against doping and temperature", "of": {"carriers": "electrons"}, "method": {"name": "Boltzmann equation at a constant relaxation time, on r²SCAN's bands with spin–orbit coupling", "program": "The DFT code and BoltzTraP2 26.3.1", "known_error": "In our only tests with gaps over 1 eV in r²SCAN, on three oxides and TiCoSb, whose gaps reach 2.2 eV, it fell short of all 14 measured coefficients, typically by a third. Our checks add no k-points between the lines that a note describes, so a value can occasionally be off by several times what they show, above all where many bands cross near an edge, as in a supercell."}, "notes": ["Each mass is that of one parabolic band with as many electrons and the same conductivity or Seebeck coefficient.", "The values without an axis are for grains of all orientations side by side.", "While one sign of carrier conducts, the coefficient depends on how the relaxation time changes with energy, and not on its length. The second set of values has scattering in proportion to the density of states, which in doped crystals missed measurements by more, nearly always falling short, and sometimes had the wrong sign.", "The highest power factor is sought among the dopings of 10¹⁷ to 10²¹ per cm³ that give the coefficient the carriers' own sign, and leave the Fermi level within 0.5 eV of the gap.", "Doping only moves the Fermi level in the static crystal's bands, which is crude at 10²¹ per cm³. Phonon drag and polarons are left out, and whether the crystal can be so doped or so heated isn't calculated.", "The remaining notes are on the crystal's structure and ground state.", "The gap in r²SCAN is typically 20 to 30% too narrow, by our tests."], "values": {"net_doping_per_cm3": [1e+18, 1e+19, 1e+20, 1e+21], "seebeck_coefficient_microvolt_per_K": {"300 K": [-581, -388, -215, -62], "600 K": [-685, -486, -291, -108], "900 K": [-727, -529, -331, -140]}, "seebeck_coefficient_with_scattering_by_density_of_states_microvolt_per_K": {"300 K": [-416, -228, -105, -52], "600 K": [-588, -392, -216, -87], "900 K": [-665, -468, -278, -112]}, "seebeck_coefficient_by_axis_microvolt_per_K": {"a": {"300 K": [-574, -382, -216, -65], "600 K": [-688, -490, -295, -111], "900 K": [-730, -532, -335, -142]}, "b": {"300 K": [-595, -400, -216, -56], "600 K": [-680, -482, -286, -101], "900 K": [-720, -522, -324, -133]}, "c": {"300 K": [-577, -384, -214, -63], "600 K": [-685, -487, -292, -109], "900 K": [-728, -530, -333, -142]}}, "conductivity_over_relaxation_time_1e18_per_ohm_m_s": {"300 K": [0.048, 0.48, 4.7, 43], "600 K": [0.044, 0.44, 4.4, 40], "900 K": [0.041, 0.41, 4.1, 38]}, "conductivity_over_relaxation_time_by_axis_1e18_per_ohm_m_s": {"a": {"300 K": [0.059, 0.59, 5.6, 54], "600 K": [0.055, 0.55, 5.4, 51], "900 K": [0.052, 0.52, 5.1, 48]}, "b": {"300 K": [0.042, 0.42, 4.4, 37], "600 K": [0.04, 0.4, 4.0, 35], "900 K": [0.036, 0.36, 3.6, 32]}, "c": {"300 K": [0.042, 0.42, 4.0, 37], "600 K": [0.038, 0.38, 3.8, 35], "900 K": [0.036, 0.36, 3.5, 33]}}, "undoped_seebeck_coefficient_microvolt_per_K": {"900 K": -231}, "undoped_seebeck_coefficient_with_scattering_by_density_of_states_microvolt_per_K": {"900 K": 321}, "undoped_seebeck_coefficient_by_axis_microvolt_per_K": {"a": {"900 K": -553}, "b": {"900 K": 98}, "c": {"900 K": -318}}, "undoped_conductivity_over_relaxation_time_1e18_per_ohm_m_s": {"900 K": 0.00073}, "undoped_conductivity_over_relaxation_time_by_axis_1e18_per_ohm_m_s": {"a": {"900 K": 0.00073}, "b": {"900 K": 0.00087}, "c": {"900 K": 0.00059}}, "undoped_carriers_of_each_sign_per_cm3": {"900 K": 1e+16}, "fermi_level_above_the_conduction_band_bottom_eV": {"300 K": [-0.08, -0.02, 0.05, 0.18], "600 K": [-0.25, -0.13, -0.01, 0.17], "900 K": [-0.44, -0.26, -0.08, 0.15]}, "conductivity_mass_in_electron_masses": {"300 K": [0.59, 0.59, 0.6, 0.66], "600 K": [0.64, 0.64, 0.64, 0.7], "900 K": [0.69, 0.69, 0.69, 0.75]}, "seebeck_mass_in_electron_masses": {"300 K": [2.0, 2.0, 2.4, 2.1], "600 K": [2.2, 2.2, 2.2, 2.0], "900 K": [2.0, 2.0, 2.0, 1.8]}, "highest_power_factor_over_relaxation_time_1e10_W_per_m_K2_s": {"300 K": 26, "600 K": 55, "900 K": 77}, "doping_at_that_power_factor_per_cm3": {"300 K": 3e+20, "600 K": 5e+20, "900 K": 7e+20}, "seebeck_coefficient_at_that_power_factor_microvolt_per_K": {"300 K": -140, "600 K": -166, "900 K": -174}, "gap_of_these_bands_eV": 1.53}, "structure": {"cell": {"a": 7.056, "b": 9.623, "c": 6.556}, "sites": [["Ca", "4c", 0.0921, 0.25, 0.4671], ["Zr", "4a", 0, 0, 0], ["S", "4c", 0.4648, 0.25, 0.6253], ["S", "8d", 0.1904, 0.5635, 0.683]], "relaxed_in": "r²SCAN", "starting_structure": "a calculated one from the Materials Project"}, "ground_state": {"method": "r²SCAN", "program": "dft", "energy_above_hull_meV_per_atom": 29, "magnetic_order": "none"}, "notes_on_the_results": {"notes": ["The bands have a gap of 1.53 eV, against a gap of 1.55 eV without spin–orbit coupling.", "Within 0.3 eV of their bottom, the conduction bands have minima at Γ (one valley), at Γ (one valley, 0.04 eV higher), at the zone-boundary point k = (0.5, 0, 0.5) (one valley, shared by 2 bands, 0.05 eV higher), at Γ (one valley, 0.10 eV higher) and further off at other points. Here k is in the reciprocal axes of the conventional cell. Valleys with a barrier of under 15 meV between them count as one. Where two bands cross, the interpolation can make the crossing look like a valley.", "The sums count the calculated bands' states within 1.2 eV of the band edges, with BoltzTraP2's limit on the Fermi function's argument (fd._FD_XMAX) set to 60. For the second set, our script finds the mean squared velocity at each energy in bins of 0.005 meV, on up to eight randomly shifted k-meshes.", "BoltzTraP2 interpolated the bands from 651 k-points that symmetry leaves distinct, and misses further points near the edges by about 1 meV. The crystal's lattice planes lie up to 9.6 Å apart, so each k-point near a band edge was put on a line of 12 across the zone, at right angles to those planes. As a check, the sums were repeated with lines of half as many, and with a Fourier series that is smoother from one line to the next, each time with other random shifts. That changes the given tables of Seebeck coefficients and conductivities by 5% or less, with a coefficient's size taken as at least 86 μV/K and at most 500.", "The undoped values hang on the gap, and the coefficient above all on the assumption that electrons and holes have the same relaxation time. At 900 K the two sets disagree even in its sign, so the bands alone don't settle it. At 900 K they hold only for a perfect crystal, since a real one's defects can outnumber so few carriers. At 300 and 600 K so few carriers cross the gap that they aren't given."]}, "run_times": {"this_property": ["r²SCAN+SOC single point with band energies, 5 runs (20 atoms, 24 k-points): from 35 s (bands at 26 k-points) to 4.0 min (bands at 180 k-points) on 16 vCPUs, summing to 12 min.", "BoltzTraP2, band interpolation and Boltzmann transport, 3 runs (20 atoms, 20 bands): from 17 s (568 irreducible k-points) to 23 s (651 irreducible k-points) on 4 vCPUs (AMD EPYC), summing to 57 s.", "BoltzTraP2, band interpolation and search for valleys (20 atoms, 20 bands, 297 irreducible k-points): 2 s on 4 vCPUs (AMD EPYC).", "Together these used 3.2 vCPU-hours."]}}